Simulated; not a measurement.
{"formula": "TlPuI4", "space_group": "C2/m", "property": "refractive index and optical absorption", "method": {"name": "r²SCAN+rVV10 by independent particles, moved to HSE06's gap, without excitons, local fields, phonons or spin–orbit coupling", "program": "dft", "known_error": "We have no test on magnets, and in our tests on 54 other crystals with direct gaps over 1.2 eV, it missed the refractive index measured below the gap by 3% on average."}, "notes": ["Spin–orbit coupling, which is left out, splits a partly filled f shell, and may change the gap and this spectrum markedly.", "The onsets share the error of HSE06's gap. We have no test on such magnets, and in our tests on four magnetic dioxides of actinides HSE06 missed the measured gap by 0.3 eV on average.", "The remaining notes are on the crystal's structure and ground state.", "A partly filled 5f shell has several states in r²SCAN, and a calculation can end in one that is up to 0.1 eV per atom above the lowest, with another gap and another ranking of the magnetic orders.", "r²SCAN puts the filled 5f levels of plutonium too high and the empty ones too low, so the real gap may be much wider than r²SCAN's, as it was by 1.5 to 2 eV in our tests of three dioxides.", "With spin–orbit coupling a gap in r²SCAN+rVV10 is usually too narrow, so it needn't be nearer the real one than the gap without.", "r²SCAN+rVV10 can choose the wrong magnetic order, or give one to a crystal that really has none."], "caution": "The crystal's structure or ground state is in some doubt; see the notes after the results.", "structure": {"cell": {"a": 13.846, "b": 4.613, "c": 8.566, "beta": 103.11}, "sites": [["Tl", "2a", 0, 0, 0], ["Pu", "2d", 0, 0.5, 0.5], ["I", "4i", 0.127, 0, 0.3994], ["I", "4i", 0.3652, 0, 0.1645]], "relaxed_in": "r²SCAN+rVV10", "starting_structure": "a calculated one from the Alexandria database"}, "values": {"refractive_index_at_long_wavelengths": 2.08, "electronic_permittivity": 4.33, "refractive_index_at_589_nm": 2.17, "refractive_index_at_589_nm_by_polarisation": {"nearly perpendicular to the bc plane": 2.12, "at 6° from b": 2.17, "at 4° from c": 2.23}, "birefringence_at_long_wavelengths": 0.097, "birefringence_at_589_nm": 0.114, "abbe_number": null, "onset_of_direct_absorption_at_1_per_μm_eV": 2.53, "onset_above_band_gap_eV": 0.25, "onset_of_direct_absorption_at_10_per_μm_eV": 4.51, "direct_absorption_at_589_nm_per_μm": 0, "efficiency_of_an_ideal_solar_cell_0.5_μm_thick_by_direct_absorption_percent": 9.7}, "ground_state": {"method": "r²SCAN+rVV10", "program": "dft", "energy_above_hull_meV_per_atom": 35, "magnetic_order": "antiferromagnetic"}, "notes_on_the_results": {"notes": ["Every transition is moved up by 1.31 eV, which makes the least direct gap 2.31 eV, as in HSE06. The band gap in HSE06 is 2.27 eV, and without phonons nothing is absorbed between the two.", "The transition across r²SCAN+rVV10's least direct gap is forbidden or nearly so: its Kane energy 2|p|²/m is under 0.01 eV. The first transition at that point whose mean Kane energy is 1 eV or more lies 2.43 eV higher.", "Some polarisation reaches 1 per μm at 2.44 eV, and at 2.67 eV all of them do, a spread of 0.23 eV. The first polarisation lies at 31° from a and the last at 23° from b, 86° apart. In between, the strongest absorption falls back to 1.7 per μm, at 2.52 eV.", "Up to 9 eV, the mean ε₂, smoothed by 0.1 eV, has peaks of 3.6 at 4.7 eV, 7.9 at 6.6 eV and 5.2 at 8.6 eV.", "The mean index rises by 0.0893 from 656 to 486 nm, for an Abbe number of 13.1, which doesn't count, since the crystal absorbs at or near those wavelengths.", "Sunlight (AM1.5G) offers 9.4 mA/cm² above the band gap of 2.27 eV, of which a film 500 nm thick on a mirror, with no reflection at its front, absorbs 5.4. With only the radiative loss of a perfect absorber with that gap, a film's efficiency would be 9.7%. That is as uncertain as the absorption near the edge.", "The shift exceeds the gap that it corrects, so the strength of the absorption near the edge is uncertain. Where that absorption is strong, the index is uncertain too, even at long wavelengths. In a magnet one shift for all transitions is crude, and those within an ion's own shell, which colour many such crystals, are missing. Its magnetic order, with its orbitals, has less symmetry than the given structure, and so adds to any difference between polarisations. Domains, or warmth, would average that part out. Local fields would lower the index and the absorption most for light polarised perpendicular to its layers. In our tests on four layered semiconductors, that index less the one within the layers was 0.2 to 0.6 too high, so a large birefringence may be half the real one, and a small one many times too small or of the wrong sign. With Tl and Pu, spin–orbit coupling could lower the edge by anything from almost nothing to about 1.2 eV, and no value from this spectrum is corrected for that. If p, d or f levels of Tl, Pu and I form a band edge, spin–orbit coupling mixes them, which can brighten a weak or forbidden transition, though not one that parity forbids, and can shrink the spread between polarisations. r²SCAN+rVV10 misplaces the f levels of Pu, so the transitions from or to them are unreliable.", "The remaining notes are on the crystal's structure and ground state.", "The ground state's moments on plutonium are the spins alone, without the orbital moments that spin–orbit coupling brings. The real moments on plutonium, and their order, may be quite different, or they may vanish."]}, "run_times": {"this_property": ["HSE06 single point with band energies, 2 runs (12 atoms, 18 k-points, bands at 9 k-points, spin-polarised): 16 to 33 min each on 32 vCPUs (Intel Xeon).", "PBEsol+U single point, 2 runs (12 atoms, 6 k-points, spin-polarised): 18 s to 3.5 min each on 4 vCPUs (Intel Xeon).", "PBEsol+U search for the lowest filling of the orbitals (12 atoms, 6 k-points, spin-polarised, light settings): 2.6 min on 4 vCPUs (Intel Xeon).", "r²SCAN+rVV10 single point with independent-particle optics, 2 runs (12 atoms, 96 k-points, spin-polarised): 15 min (1 k-point for the optics, 47 empty bands) and 63 min (112 empty bands, k·p interpolation between the k-points) on 16 vCPUs (Intel Xeon).", "Together these used 47 vCPU-hours."]}}